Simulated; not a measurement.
{"formula": "SrPt4Sn12", "space_group": "Im-3", "property": "plasma frequency and Fermi velocity", "method": {"name": "r²SCAN", "program": "The DFT code and BoltzTraP2 26.3.1", "known_error": "In our tests on 28 metals, its plasma frequencies missed the measured ones by 13% in the median and were mostly too high, most of all in the magnets Fe and FeSn, at 1.7 and 2.6 times the measured."}, "notes": ["BoltzTraP2 interpolated the bands from 518 irreducible k-points. The sums over the Fermi surface are at 300 K, without spin–orbit coupling. The plasma frequency is Drude's, unscreened. All electrons are taken to have one mean free path λ, which isn't calculated. Correlations that make electrons heavier are left out.", "The remaining notes are on the crystal's structure and ground state.", "r²SCAN puts grey tin, the reference for Sn, about 0.1 eV per atom too far below white tin, the metal (against the real difference in Mehl et al., arXiv:2010.07168). So a metal's formation energy can be about 0.1 eV too high for each Sn atom, as our fit to measured intermetallics also finds, with a wide scatter. That changes its energy above the hull only where elemental Sn is a competing phase."], "values": {"plasma_frequency_eV": 3.1, "rms_fermi_velocity_1e5_m_per_s": 4.56, "resistivity_times_mean_free_path_1e-16_ohm_m2": 26.6}, "structure": {"cell": {"a": 9.484}, "sites": [["Sr", "2a", 0, 0, 0], ["Pt", "8c", 0.25, 0.25, 0.25], ["Sn", "24g", 0, 0.1586, 0.3451]], "relaxed_in": "r²SCAN", "starting_structure": "a calculated one from the Alexandria database"}, "ground_state": {"method": "r²SCAN", "program": "dft", "energy_above_hull_meV_per_atom": 3, "magnetic_order": "none"}, "notes_on_the_results": {"notes": ["On their own k-mesh, these sums have 0.44 states per eV and atom at the Fermi level."]}, "run_times": {"this_property": ["r²SCAN single point with band energies, 9 runs (17 atoms, 5×5×5 k-mesh): from 6 s (bands at 18 k-points) to 88 s (bands at 320 k-points) on 16 vCPUs, summing to 5.8 min.", "BoltzTraP2, band interpolation and Boltzmann transport, 5 runs (17 atoms): from 3 s (6 bands, 18 irreducible k-points) to 6 s (7 bands, 518 irreducible k-points) on 4 vCPUs (Intel Xeon), summing to 21 s.", "Together these used 93 vCPU-minutes."]}}